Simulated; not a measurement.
{"reaction": "GeBr3 → GeBr2 + Br", "what": "Loss of Br from germanium tribromide as a radical, in the gas", "about": "Each species is calculated as one uncharged molecule in vacuum, in its lowest form found, whatever its form in a real solid, liquid or vapour. Molecules are chosen to fill series, and some have never been made.", "series": ["Loss of Br from MBr3 as a radical, in the gas", "Loss of X from GeX3 as a radical, in the gas", "Loss of Br from GeBrₙ as a radical, in the gas"], "method": {"program": "The DFT code, in Gaussian basis sets, with all electrons and scalar relativity (X2C).", "structures": "Shapes, conformers and spins were searched with the learned potential OrbMol-v2. The lowest few of each spin were then relaxed in PBE0-D3(BJ), which also gave the harmonic vibrations. That used x2c-TZVPPall on C and H, and the energies' basis on other atoms.", "energies": "Single points on those structures, each with a search for lower electronic states, in x2c-TZVPPall (quadruple zeta from K on) with added diffuse functions, and with no counterpoise correction. Open shells are unrestricted, and so is a singlet where that lowers it. Each species has the spin that is lowest in ωB97M-V, which is the main method. ωB97M(2) is a double hybrid.", "CCSD(T)": "On restricted Hartree–Fock orbitals, in x2c-TZVPPall, plus MP2's change on going to x2c-QZVPPall with added diffuse functions. Hf to Hg instead have cc-pwCVTZ-PP and cc-pwCVQZ-PP, with core potentials. The valence is correlated, with any shells just under it, and the rest is frozen. It isn't extrapolated to a complete basis.", "thermal_terms": "An ideal gas at 1 bar, of rigid rotors with PBE0-D3(BJ)'s unscaled harmonic vibrations. The entropy of modes under about 100 cm⁻¹ is damped by Grimme's formula. Only one conformer counts, so entropies and free energies of floppy molecules are rough. All the methods share these terms, and the spin–orbit shift.", "charges_and_bond_orders": "Intrinsic charges and spin populations come from the DFT code's own form of intrinsic atomic orbitals, and bond orders are Wiberg–Mayer indices in similar orbitals.", "spin_orbit_coupling": "Only degenerate radicals' first-order lowering is counted, from their PBE0 orbitals, or for a free atom from the DFT code's built-in PBE atom."}, "check_against_measurements": "On 36 measured main-group bond enthalpies (nearly all to H, halogens or alkyls, and none of them to Ga or In), ωB97M-V is off by a mean of 10 kJ/mol (3.1%), and passes the marks that were set beforehand. Its changes between like molecules are 18% off, and 40 of the 40 clear ones have the right sign. The other methods' mean errors are PBE0-D3(BJ) 4.7% on 39, r²SCAN-D4 5.4% on 39, ωB97M(2) 3.3%, CCSD(T) 3.3% on 38. Cases that the two ωB97M functionals were probably fitted to don't count for those.", "check_of_the_search": "Of 139 random reactions that were searched again, with 2.5 times the effort and other random starts, 0 of 263 species and 2 of 32 saddles came out over 4 kJ/mol lower. The largest fall in a barrier was 41 kJ/mol (13%). The reaction enthalpies moved by a mean of 0.1 kJ/mol (0.04%). That leaves out 1 whose repeat hadn't ended.", "products_less_reactants": {"enthalpy_at_298_K_kJ_per_mol": {"ωB97M-V": 132.3, "PBE0-D3(BJ)": 154.9, "r²SCAN-D4": 163.3, "ωB97M(2)": 139.4, "CCSD(T)": 132.0}, "agreement": "The 5 values agree on its sign. They span 31 kJ/mol, or 24% of ωB97M-V's.", "its_parts_kJ_per_mol": {"ωB97M-V electronic energy": 149.4, "spin–orbit shift": -15.4, "PBE0-D3(BJ) zero-point energy": -2.8, "heating to 298 K": 1.1}, "PBE0-D3(BJ)_entropy_at_298_K_J_per_mol_K": 125, "ωB97M-V_Gibbs_energy_at_1_bar_kJ_per_mol": {"298 K": 95, "500 K": 68, "700 K": 42}, "D3(BJ)_dispersion's_part_of_PBE0's_value_kJ_per_mol": 7.0}, "the_broken_bond_in_PBE0-D3(BJ)": {"ligand": "Br", "distances_Å": {"Ge–Br": 2.312}, "bond_order": 0.99, "relaxed_force_constant_N_per_m": 183, "ligand's_intrinsic_charge_e": -0.19, "ligand's_Bader_charge_e": -0.41, "electronic_energy_to_part_the_unrelaxed_fragments_kJ_per_mol": 176, "their_relaxation_afterwards_kJ_per_mol": {"the rest": -5, "the ligand": 0}}, "ceilings_on_the_rate": {"method": "A rough ceiling, as no path was searched: the equilibrium constant, times the rate at which the two products would rejoin if every collision of hard spheres 5 Å across did so, and at most kT/h. A barrier to rejoining, a change of spin or the need to line up makes the real rate lower, perhaps by powers of ten. It's the forward rate alone, in the high-pressure limit, so a small molecule at a reactor's pressure can be far slower, and a surface far faster. The rates aren't checked against measurements, and an error of 10 kJ/mol changes one 8-fold at 300 °C. The methods share their entropies, whose error can be tenfold too, and isn't in the spread.", "200 °C": {"log10_of_the_rate_per_s": {"ωB97M-V": 1.7, "PBE0-D3(BJ)": -0.7, "r²SCAN-D4": -1.7, "ωB97M(2)": 1.0, "CCSD(T)": 1.8}, "spread_across_methods_in_powers_of_ten": 3.5, "in_ωB97M-V": {"set_by": "the products' parting", "ΔH_kJ_per_mol": 132, "log10_of_the_prefactor_of_exp(−ΔH/RT)_per_s": 16.3}}, "300 °C": {"log10_of_the_rate_per_s": {"ωB97M-V": 4.3, "PBE0-D3(BJ)": 2.2, "r²SCAN-D4": 1.5, "ωB97M(2)": 3.6, "CCSD(T)": 4.3}, "spread_across_methods_in_powers_of_ten": 2.9, "in_ωB97M-V": {"set_by": "the products' parting", "ΔH_kJ_per_mol": 131, "log10_of_the_prefactor_of_exp(−ΔH/RT)_per_s": 16.3}}, "400 °C": {"log10_of_the_rate_per_s": {"ωB97M-V": 6.1, "PBE0-D3(BJ)": 4.3, "r²SCAN-D4": 3.7, "ωB97M(2)": 5.5, "CCSD(T)": 6.1}, "spread_across_methods_in_powers_of_ten": 2.4, "in_ωB97M-V": {"set_by": "the products' parting", "ΔH_kJ_per_mol": 131, "log10_of_the_prefactor_of_exp(−ΔH/RT)_per_s": 16.2}}}, "species": [{"species": "GeBr3", "name": "germanium tribromide", "formula": "Br3Ge", "spin": "doublet", "⟨S²⟩_in_ωB97M-V": 0.756, "starts_relaxed": {"by the learned potential": 16, "by DFT, until clearly higher": 3}, "in_PBE0-D3(BJ)": {"bonds_to_the_centre": [{"ligand": "Br", "count": 3, "distances_Å": {"Ge–Br": 2.311}, "bond_order": 0.99, "relaxed_force_constant_N_per_m": 184, "ligand's_intrinsic_charge_e": -0.19}], "angles_degrees": {"Br–Ge–Br": [109]}, "centre's_charge_e": {"intrinsic": 0.56, "Bader": 1.22}, "centre's_intrinsic_spin_population": 0.53, "dipole_moment_D": 0.86, "highest_filled_level_eV": -7.28, "orbital_gap_eV": 2.6, "zero_point_energy_kJ_per_mol": 6.8, "entropy_at_298_K_J_per_mol_K": 367, "strongest_harmonic_infrared_bands_[cm⁻¹,km/mol]": [[112, 1], [248, 4], [307, 118]], "atoms_Å": "Ge 0.000 0.000 0.000; Br -0.329 1.524 -1.706; Br 1.168 1.011 1.720; Br 1.212 -1.799 -0.799"}}, {"species": "GeBr2", "name": "germanium dibromide", "formula": "Br2Ge", "spin": "singlet", "spins_tried": ["singlet", "triplet"], "starts_relaxed": {"by the learned potential": 14, "by DFT, until clearly higher": 6}, "in_PBE0-D3(BJ)": {"bonds_to_the_centre": [{"ligand": "Br", "count": 2, "distances_Å": {"Ge–Br": 2.337}, "bond_order": 1.11, "relaxed_force_constant_N_per_m": 178, "ligand's_intrinsic_charge_e": -0.24}], "angles_degrees": {"Br–Ge–Br": [101]}, "centre's_charge_e": {"intrinsic": 0.48, "Bader": 0.99}, "dipole_moment_D": 1.88, "highest_filled_level_eV": -7.83, "orbital_gap_eV": 4.65, "zero_point_energy_kJ_per_mol": 4.0, "entropy_at_298_K_J_per_mol_K": 318, "strongest_harmonic_infrared_bands_[cm⁻¹,km/mol]": [[280, 81], [289, 24]], "atoms_Å": "Ge 0.000 0.000 0.000; Br -2.136 -0.863 0.393; Br 0.897 -1.627 -1.418"}}, {"species": "Br", "name": "bromine atom", "formula": "Br", "smiles": "[Br]", "spin": "doublet", "⟨S²⟩_in_ωB97M-V": 0.752}], "run_times": ["search over shapes, conformers and spins, with the learned potential OrbMol-v2, 2 runs (3 to 4 atoms): 12 to 29 s each on 4 vCPUs (AMD EPYC).", "PBE0-D3(BJ) relaxations and vibrations, in the DFT code, 3 runs (1 to 4 atoms): 7 to 577 s each on 4 vCPUs (AMD EPYC, Intel Xeon).", "single points in four functionals, with PBE0's charges and bond orders, in the DFT code, 3 runs (1 to 4 atoms): 12 to 89 s each on 4 vCPUs (AMD EPYC, Intel Xeon).", "CCSD(T) in a triple-zeta basis, and MP2 in a quadruple-zeta one, in the DFT code (4 atoms): 103 s on 16 vCPUs (AMD EPYC).", "CCSD(T) in a triple-zeta basis, and MP2 in a quadruple-zeta one, in the DFT code (3 atoms): 8 s on 8 vCPUs (AMD EPYC).", "CCSD(T) in a triple-zeta basis, and MP2 in a quadruple-zeta one, in the DFT code (1 atoms): 4 s on 4 vCPUs (AMD EPYC).", "PBE0-D3(BJ) single points of the two unrelaxed fragments, in the DFT code (3 atoms): 10 s on 4 vCPUs (AMD EPYC)."]}